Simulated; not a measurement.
{"film": "amorphous In–Zn oxide (In:Zn = 1:1)", "defect": "an oxygen vacancy", "method": "Plane-wave PAW DFT in VASP 6.6.1, with the potentials In_d, Ga_d_GW, Zn, O and H, at 450 eV, in a periodic amorphous cell of about 72 metal atoms, made self-consistent at the one k-point (¼, ¼, ¼). Each run begins with a rough one in PBEsol, which in a charged cell gives a BRMIX warning, as it starts from neutral atoms. Every run is a single point at a structure that r²SCAN relaxed in our DFT code, in a cell that a learned potential had quenched. A defect's structure is a minimum from a search about one site. It needn't be the lowest there, nor its charge the stable one. The cell has one defect for about 100 O, and a uniform background cancels any charge. Its O are matched to the perfect film's by the least movement, which also names any vacant site, and a distance from the defect is from the nearest of that site and its H. r²SCAN and LAK are meta-GGAs, and HSE06 is a screened hybrid. A shift is a core electron's binding energy, as XPS sees it, less its element's mean in the perfect cell. An initial-state shift has no hole, and is that of the depth of r²SCAN's 1s level, for the metals too. A shift with the hole comes from the cost in total energy of taking an electron from one atom's O 1s, In 3d, Ga 2p or Zn 2p shell and out of the cell, while the valence electrons relax, without spin, and the atoms and the other core electrons are held. That cost less the 1s level's depth is set against its mean over eight O, or two atoms of that metal, drawn at random from the perfect cell, and the difference is added to the initial-state shift. A defect's cell is aligned with the perfect one on the levels of the half of the atoms that lie furthest from the defect. The atoms described are any hydroxyl's O, the nearest metal to any H on metal and, where electrons are trapped, the nearby metal or pair of metals whose spheres gain most s electrons in r²SCAN. Beside an H, those must also match the metals that hold the electrons in our DFT code. If that leaves no O or no metal, the most changed one is added, which is that within 4 Å whose 1s level the defect moves most, up or down. In, Ga and Zn count as bonded to O within 2.65, 2.35 and 2.5 Å, and to H within 2.45, 2.2 and 2.25, and H to O within 1.3.", "film's_making": "The film is modelled by 7 cubic, periodic and stoichiometric cells of 162 atoms, with no surface and no hydrogen of their own. A learned potential cooled each from a melt, at 10 K/ps from 1,900 to 700 K, at no pressure. 5 more of this film's cells were dropped for beginning to crystallise. r²SCAN relaxed the cells to zero pressure, though a cube keeps a shear stress of about 1 GPa, and aged them: it put a vacancy (neutral, and +2) or a proton at each O, or a hydride beside each metal atom, relaxed, undid that and relaxed again, and kept any form that was over 0.04 eV lower with no O–O or metal–metal bond. A wider search can still find lower ones. A sputtered or ALD film isn't made so, and its structure may differ.", "known_errors": "An initial-state shift can have the wrong sign beside a defect: in our first 450 or so defects, r²SCAN's hole added 0.4 to 1.0 eV at a hydroxyl, and took 0.3 to 1.0 eV from a metal with trapped electrons, 0.2 ± 0.1 from a hydride's metal and 0.1 ± 0.2 from an O beside a vacancy. Beside a charged defect that was alone, with no free carriers, the shifts would be roughly 0.2 eV higher for each positive charge and lower for each negative one, which can be 100% of them, and that isn't added. The few drawn atoms leave the zero of the shifts with a hole unsure by about 0.04 eV, or 8% of a shift of 0.5 eV. In five defects' cells, a cutoff of 600 eV or four k-points moved r²SCAN's shifts by at most 0.01 eV, or 2% of their mean size. Between gases, such shifts were within about 5% of those of PySCF with all electrons, though each metal had only two or three gases. No larger cell was tried, and no second code has repeated a film.", "lab_check": "Against hydroxyls' measured O 1s shifts in eight crystalline hydroxides and oxyhydroxides, r²SCAN's were 14% (0.16 eV) off on average, mostly too small, which passes our bar of 25%. LAK's and HSE06's were 12% off. In amorphous InGaZnO₄, ZnGa₂O₄ and ZnAl₂O₄, seven separations of O 1s from a metal's line, less the same in that metal's own oxide, were 92% (0.23 eV) off in r²SCAN, which misses that bar, though the sources themselves scatter by 0.1 to 0.3 eV. The shifts of metal–metal bonds in GaSe and InSe had the right sign and were 33% too small, but are too few for a test. No shift at a vacancy or a hydride was checked.", "series": "XPS shifts: oxygen vacancies in amorphous In–Zn oxide (In:Zn = 1:1)", "cell": {"name": "cell 3, site 153", "atoms_with_no_defect": "In36 Zn36 O90", "side_Å": 12.68, "film's_density_g/cm³": 6.32}, "charge": "0", "metals_about_the_vacant_site_in_the_perfect_film": "In3Zn", "atoms_within_4_Å_of_the_defect_or_described_below,_by_their_numbers_in_this_cell,_xyz_in_Å": "the vacant site: 0.00 0.00 0.00; In 12: -1.33 0.01 1.43; In 8: -1.46 -1.50 -1.12; Zn 68: 1.13 1.83 1.39; O 157: 0.39 -1.82 -2.08; In 10: 2.24 -1.20 -1.24; O 81: -2.36 1.66 0.27; O 122: 0.27 2.55 -1.50; O 155: 2.07 0.29 2.18; O 124: 2.02 -2.39 0.43; O 125: 2.37 0.64 -2.11; Zn 51: 0.50 1.46 -3.02; Zn 63: -1.66 2.55 -1.51; O 158: -2.87 -0.23 -1.83; O 110: -2.34 -2.51 0.51; O 140: -0.35 2.92 1.87; O 84: -0.79 0.35 3.48; Zn 48: 0.85 -0.91 3.42; O 128: 2.45 2.81 0.35", "about_this_form": ["In r²SCAN this form's highest filled level lies 0.3 to 0.7 eV under the conduction edge. ", "Zn 68 gains under 0.2 e of Bader charge in our DFT code's r²SCAN, or a tenth of the two trapped electrons, so it isn't counted as sharing them."], "atoms": [{"line": "O 1s of atom 124", "is": "the most changed O within 4 Å", "neighbours_(and_how_many_O_each_metal_has)": "In at 2.06 Å (5 O), In at 2.14 Å (5 O), In at 2.19 Å (6 O)", "from_the_defect_Å": 3.16, "in_the_perfect_film": "In at 2.11 Å (5 O), In at 2.18 Å (5 O), In at 2.28 Å (5 O), In at 2.46 Å (6 O)", "moved_from_there_Å": 0.33, "initial-state_shift_in_r²SCAN_eV": -0.36, "of_which_the_change_from_the_perfect_film_eV": -0.76, "shift_with_the_hole_eV": {"r²SCAN": -0.49, "LAK": -0.46, "HSE06": -0.45}}, {"line": "In 3d of atom 12", "is": "a metal with a share of the trapped electrons", "neighbours": "O at 2.15, 2.19 and 2.26 Å; nearest metal In at 2.97 Å", "from_the_defect_Å": 1.96, "in_the_perfect_film": "O at 2.07, 2.10, 2.12, 2.18 and 2.33 Å; nearest metal Zn at 3.03 Å", "moved_from_there_Å": 0.22, "s_electrons_gained_in_r²SCAN": 0.2, "initial-state_shift_in_r²SCAN_eV": 0.54, "of_which_the_change_from_the_perfect_film_eV": 0.02, "shift_with_the_hole_eV": {"r²SCAN": -0.14, "LAK": -0.17, "HSE06": -0.21}}, {"line": "Zn 2p of atom 68", "is": "a metal that gains s electrons but holds little of the trapped ones", "neighbours": "O at 1.90, 1.94 and 1.97 Å; nearest metal Zn at 3.04 Å", "from_the_defect_Å": 2.55, "in_the_perfect_film": "O at 1.96, 2.01, 2.05 and 2.07 Å; nearest metal In at 3.00 Å", "moved_from_there_Å": 1.08, "s_electrons_gained_in_r²SCAN": 0.05, "initial-state_shift_in_r²SCAN_eV": 0.85, "of_which_the_change_from_the_perfect_film_eV": 0.62, "shift_with_the_hole_eV": {"r²SCAN": 0.46, "LAK": 0.45, "HSE06": 0.5}}], "other_atoms_within_4_Å": {"columns": "the atom (and its neighbours), its distance from the defect in Å, its initial-state shift in r²SCAN, and the change in that from the perfect film, in eV", "rows": ["In 8 (4 O, was 5 O) 2.38 0.42 -0.15", "O 157 (In3Zn) 2.79 0.74 -0.09", "In 10 (5 O) 2.83 0.23 -0.12", "O 81 (In3Zn) 2.90 0.20 -0.12", "O 122 (InZn2, was InZn3) 2.97 -0.41 -0.52", "O 155 (InZn3, was InZn2) 3.02 0.40 0.74", "O 125 (In2Zn2) 3.24 0.14 0.03", "Zn 51 (4 O) 3.39 0.65 -0.20", "Zn 63 (4 O) 3.40 0.12 -0.42", "O 158 (In2Zn) 3.42 -0.37 -0.29", "O 110 (In3, was In4) 3.47 0.14 -0.59", "O 140 (In3Zn) 3.49 -0.22 0.05", "O 84 (In3Zn, was In2Zn) 3.59 -0.21 -0.03", "Zn 48 (5 O) 3.64 0.01 0.18", "O 128 (In2Zn2) 3.74 0.34 0.10"]}, "initial-state_shifts_in_r²SCAN_of_the_cell's_89_O": {"mean_change_from_the_perfect_film_of_the_11_within_4_Å_eV": -0.14, "greatest_eV": {"here": 0.74, "at_the_same_sites_in_the_perfect_film": 0.83}, "number_over_+0.8_eV": {"here": 0, "at_the_same_sites_in_the_perfect_film": 1}}, "mean_seconds_for_one_hole_on_16_vCPUs,_with_the_last_two_starting_from_r²SCAN's_orbitals": {"the start in PBEsol": 209, "r²SCAN": 437, "LAK": 511, "HSE06": 2077}, "run_times": ["r²SCAN ground state, with core levels and field gradients, in VASP, 2 runs (161 to 162 atoms): 503 to 647 s each on 16 vCPUs (AMD EPYC, Intel Xeon).", "single points with a core hole in r²SCAN, then LAK, then HSE06, in VASP, 3 runs (161 atoms): 3,076 to 3,360 s each on 16 vCPUs (AMD EPYC, Intel Xeon).", "LAK ground state, with core levels and field gradients, in VASP (161 atoms): 1,063 s on 16 vCPUs (Intel Xeon).", "HSE06 ground state, with core levels and field gradients, in VASP (161 atoms): 2,559 s on 16 vCPUs (Intel Xeon)."]}